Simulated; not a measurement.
{"formula": "WAlSi", "space_group": "Fdd2", "property": "orbital make-up of the electronic states", "method": {"name": "r²SCAN, with Löwdin's projections of the states", "program": "our DFT code", "known_error": "In our tests on 61 crystals, our DFT code and VASP agreed within 0.05 eV on a centre and 1 point on a share nine times in ten, but another choice of orbitals often changes a share by 10 to 60% of itself, and typically moves a centre by 0.1 eV, or by 0.3 for an early metal's d and 0.7 for a metal's p."}, "notes": ["Our DFT code projects the states on free atoms' orbitals, made orthogonal by Löwdin's method, and our own script averages over energy, so counts and shares are approximate.", "A shell's centre is the mean energy of the middle 80% of its filled states, over all its element's atoms, and its marks are the means around their 10% and 90% points. Its count includes its share of the bonds, so a formally empty shell has one too.", "Energies are from the Fermi level, and states are counted down to −17 eV. A shell may have gaps between its marks, so its centre is a mean and needn't be a level. Weight in a distant band can pull a mark far out, and the centre too.", "Densities of states are of both spins, and are converged to about 5%, except beside narrow peaks and in dips. Those at the Fermi level are averaged over about 0.1 eV, so beside a steep edge they take in its tail.", "The rest of the states lies in shells that aren't named, such as most elements' outer s, or in no orbital, as between the atoms. Most metals' empty p shells aren't projected on, so their neighbours' counts and shares take in part of that weight.", "These states are calculated without spin–orbit coupling, which would split W 5d."], "caution": "The crystal's structure or ground state is in some doubt; see the notes after the results.", "structure": {"cell": {"a": 4.732, "b": 8.735, "c": 8.228}, "sites": [["W", "8a", 0, 0, 0], ["Al", "8a", 0, 0, 0.3406], ["Si", "8a", 0, 0, 0.6624]], "relaxed_in": "r²SCAN", "starting_structure": "a calculated one from the Alexandria database"}, "values": {"filled_shells": {"W 5d": {"electrons_per_atom": 5.4, "centre_eV": -2.84, "lower_mark_eV": -6.4, "upper_mark_eV": -0.8}, "Al 3p": {"electrons_per_atom": 2.1, "centre_eV": -4.76, "lower_mark_eV": -10.4, "upper_mark_eV": -1.5}, "Si 3p": {"electrons_per_atom": 2.8, "centre_eV": -4.43, "lower_mark_eV": -8.3, "upper_mark_eV": -1.8}}, "states_at_the_fermi_level_per_eV_per_atom": 0.42, "mean_states_per_eV_per_atom_in_ranges_from_the_fermi_level": {"−1.5 to 0 eV": 0.32, "−0.3 to 0 eV": 0.41, "0 to 0.3 eV": 0.45, "0 to 1.5 eV": 0.25}, "shares_at_the_fermi_level_percent": {"W 5d": 78, "Al 3p": 8, "Si 3p": 7, "the rest": 7}, "states_at_the_fermi_level_per_eV_per_atom_of_its_element": {"W 5d": 0.98, "Al 3p": 0.1, "Si 3p": 0.087}}, "ground_state": {"method": "r²SCAN", "program": "our DFT code", "energy_above_hull_meV_per_atom": 21, "magnetic_order": "none"}, "notes_on_the_results": {"notes": ["Within 1.5 eV of the Fermi level the density of states, per eV and atom and averaged over about 0.1 eV, is highest (0.61) at +0.45 eV. It stays above half of that from −0.42 to +0.62 eV. Within 1.5 eV of the Fermi level it is lowest (0.046) at +1.05 eV.", "The remaining notes are on the crystal's structure and ground state.", "Another structure of this formula, one built by analogy with a form of MoAlGe, in space group P3_212, lies 21 meV per atom below the crystal."]}, "run_times": {"this_property": ["Our DFT code, r²SCAN single point with density of states (6 atoms, 10×10×10 k-mesh, 18×18×18 k-mesh for the density of states): 20 s on 16 vCPUs (AMD EPYC)."]}}